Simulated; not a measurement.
{"film": "amorphous Nb₂O₅", "gas": "Ar", "method": "Plane-wave PAW DFT in VASP 6.6.1, at Γ, in fixed periodic cells with one neutral molecule or atom of the gas. The learned potential PET-MAD-S 1.6, with D3, proposed the sites and paths, and chose the optimiser's steps. Any structure here was then relaxed on r²SCAN+rVV10's own forces, with a cutoff of 400 eV and VASP's standard PAW datasets for most non-metals. Those settings also gave the vibrations, and leave multiple bonds such as N₂'s about 1% too long. Energies are single points at those structures, with more accurate datasets and a cutoff of 600 eV, in r²SCAN+rVV10, rev-vdW-DF2, PBE0-D3(BJ) and r²SCAN. The last lacks long-range dispersion, and any of them may prefer another site or path than the first's. Spin is assumed to be absent. Energies have no zero-point or thermal term, unless they say so.", "cells": "The film is modelled by 6 periodic cells, with no surface, which were chosen from 8 for a low energy and a wide gap. First the learned potential PET-MAD-S 1.6 quenched them from the melt at a median of about 60 K/ps, with springs to keep hot anions from pairing. r²SCAN, in an earlier build of our DFT code, then aged each by keeping whichever of over 100 local disturbances lowered it, and r²SCAN+rVV10 relaxed it to zero stress. This case tried 5 of them, with their atoms relaxed again in VASP.", "check_against_measurements": "This case has no verdict of its own. r²SCAN+rVV10's medians, with zero-point energy, were compared with measurements by marks that were set beforehand. Plain, melt-quenched amorphous SiO₂ passes, against silica glass. For He, Ne, H₂, O₂, Ar and N₂ the barriers to diffusion are off by 0.11 eV (14%) on average, and the permeabilities, at 200 to 1,000 °C, by a factor of 5. With Kr too, the permeabilities' activation energies are off by 0.16 eV (19%). Ar's barriers are too high, and O₂'s and N₂'s too low. SiO₂ of ordinary density that was built by bond switching is too open: its permeabilities are about 30 times too high, and their activation energies just miss their mark of 25%. A looser set of four barriers to diffusion, whose real films may differ from these cells, is off by 44%, and misses its mark of 35%. He's in amorphous ZrSiO₄ is within 1%, and water's is too low by under 10% in SiO₂ and by about a quarter in porous SiCOH, but H₂'s in hydrogenated carbon is six times too high. Against membranes that probably have pores or defects, with no mark, the activation energies of He and H₂ in SiC:H are six to eight times too high, and in the most methylated SiCOH, He's is about 20% too high and CO₂'s a third of the measured one. So a deposited film may pass a gas far more easily than these cells do.", "known_errors": "These are of the barrier to permeation in r²SCAN+rVV10, with percentages of the values' mean size. A case's cells scatter by 0.42 eV (37%) on average, as a standard deviation, so a median of five is itself rough. In cells of 22 films, nearly all of light elements, eight k-points or single points in a second code (our DFT code) each moved it by under 0.01 eV (under 1%) on average. Relaxing at the final settings moved it by 0.02 eV (1%), mostly through one cell that fell by a fifth. In the learned potential, eight copies of the cell with one molecule lowered it by 0.04 eV (3%) on average, and by up to 0.12 eV, in the 20 that converged. A harder search from another seed gave the same value, to 0.03 eV, in 24 of 28 cells, a lower one in two, a higher one in one, and no path in one. ", "film_alone": {"atoms_in_a_cell": {"Nb": 30, "O": 75}, "density_g_per_cm3": 4.39, "median_gap_at_Γ_eV": {"r²SCAN+rVV10": 3.18, "rev-vdW-DF2": 2.82, "PBE0-D3(BJ)": 4.95, "r²SCAN": 3.19}}, "definitions": "A cell's path is the lowest that was found on which the gas can go on without end, in any one direction, through the periodic film. A window is a narrow place between two voids, and a top is a maximum of the energy along a path. The barrier to permeation is the highest top's energy minus the free gas's, and is negative where the whole path lies below that. The barrier to diffusion is that top's energy minus the cell's lowest site's, for a gas that has come to equilibrium among the sites. The gas has to stay whole, with no new covalent bond, though it may bind to a metal's ion, and H₂O, NH₃, HF and H₂ to any cation. Nothing here includes pinholes, cracks, grain boundaries, pores wider than a cell or transport after a reaction, any of which can carry far more in a real film. The potential searched the windows, dropping any hop in which the gas reacts, and it alone shows that a path joins up. DFT converged those of its tops that could be the highest, and their rivals, and then relaxed to both sides of the highest. A ring is a loop of the film's bonds at that top. The gas is followed in straight lines from the top to the minima on both sides, and may cross the smallest ring well before or after the top, which counts only if that ring is still whole. A larger ring is also named if one was found around the gas at the top. A top's lowest vibration is taken for the one along the path, and is left out. The gas's vibrations are harmonic, with the film held. One whose force constant is negative or under 0.05 eV/Å² is listed as soft, and is raised to that wherever it's used. The film's strain energy is that of its atoms as they stand, with the gas taken away, minus the relaxed film's. Two of the film's atoms count as bonded up to 0.33 Å beyond their covalent radii's sum, but not a metal to a metal, Si or Ge, nor two cations that only share an edge. A bond is listed as broken or made only if their distance also changes by more than 0.5 Å.", "cells_with_a_value": 5, "median_barrier_to_permeation_eV": {"r²SCAN+rVV10": 2.29, "rev-vdW-DF2": 2.3, "PBE0-D3(BJ)": 2.32, "r²SCAN": 2.58}, "methods_with_dispersion_agree_on_that": {"on_the_sign": true, "spread_eV": 0.03, "as_a_percent_of_r²SCAN+rVV10's": 1}, "median_barrier_to_diffusion_eV": {"r²SCAN+rVV10": 2.17, "rev-vdW-DF2": 2.19, "PBE0-D3(BJ)": 1.97, "r²SCAN": 2.15}, "r²SCAN+rVV10's_medians_with_the_gas's_zero-point_energy_eV": {"permeation": 2.32, "diffusion": 2.17}, "rough_permeability": {"about": "By transition-state theory at each cell's highest top alone: (kT/h) × (q_top/q_gas) × exp(−E/kT) × L²/(3V) ÷ RT. E is the barrier to permeation with no zero-point energy, L the path's repeat and V the cell's volume. q_top is the partition function of the gas's vibrations there, less the lowest, and q_gas the free ideal gas's in a unit volume, both from the bottoms of their wells. Every method takes r²SCAN+rVV10's vibrations. For a dilute gas, the flux through a film is this times the difference in pressure, divided by the thickness. It leaves out other paths and tops, tunnelling, the film's own motion and any change in the film on heating. It's therefore uncertain by a power of ten at best, and by many where the barrier is high, the film is cold or the cells differ.", "median_log10_of_mol_per_m_s_Pa": {"25 °C": {"r²SCAN+rVV10": -53.4, "rev-vdW-DF2": -53.6, "PBE0-D3(BJ)": -53.8, "r²SCAN": -58.3}, "200 °C": {"r²SCAN+rVV10": -39.0, "rev-vdW-DF2": -39.0, "PBE0-D3(BJ)": -39.2, "r²SCAN": -42.0}, "400 °C": {"r²SCAN+rVV10": -31.6, "rev-vdW-DF2": -31.7, "PBE0-D3(BJ)": -31.7, "r²SCAN": -33.8}}, "r²SCAN+rVV10's_in_each_cell": {"25 °C": [-62.5, -54.9, -45.2, -53.4, -29.2], "200 °C": [-44.7, -39.8, -33.8, -39.0, -23.7], "400 °C": [-35.7, -32.2, -28.0, -31.6, -20.9]}}, "by_cell": {"cell 1": {"search": "The potential tried 71 windows and relaxed 20 hops among 25 sites, in 15,963 force calls. The path repeats after 11.4 Å. DFT was run at 5 of its 10 tops, and at 4 of rival paths.", "highest_top": {"energy_above_the_free_gas_eV": {"r²SCAN+rVV10": 2.82, "rev-vdW-DF2": 2.85, "PBE0-D3(BJ)": 3.06, "r²SCAN": 3.15}, "r²SCAN+rVV10": {"it_is": "a converged saddle", "zero-point_energy_above_the_free_gas's_eV": 0.03, "gas's_wavenumbers_per_cm": [240, 310], "nearest_contacts_Å": "Ar···O 2.48, Ar···O 2.48, Ar···Nb 2.61, Ar···O 2.62, Ar···O 2.63, Ar···O 2.75", "gas's_Bader_charge": 0.0, "from_its_centre_to_the_untouched_film's_nearest_atom_Å": 1.91, "film's_largest_move_Å": "O 0.63", "film's_strain_energy_eV": 1.21, "part_of_that_which_stays_once_the_film_is_relaxed_without_the_gas_eV": 0.11, "film's_bonds_changed": {"made": {"Nb–O": 1}}, "film's_atoms_within_4_Å_of_that_centre": "O 0.36 -2.16 1.16; O 0.95 2.18 0.69; Nb -0.30 -2.52 -0.61; O -1.94 -1.32 -1.15; O -0.05 0.63 2.55; O -1.39 1.87 -1.46; O 1.30 1.13 -2.16; Nb 0.58 2.51 -1.19; O 0.73 -1.84 -2.07; O 2.22 -0.32 2.33; Nb -2.89 0.21 -1.45; O -3.12 0.90 0.38; Nb 1.74 1.58 2.32; O -2.14 -1.47 2.40; Nb 1.24 -0.38 -3.46; Nb 1.75 -2.16 2.51; Nb -1.17 -0.24 3.66; O -0.44 0.00 -3.95"}}, "barrier_to_diffusion_eV": {"r²SCAN+rVV10": 2.77, "rev-vdW-DF2": 2.66, "PBE0-D3(BJ)": 2.93, "r²SCAN": 2.8}, "the_step_across_that_top_in_r²SCAN+rVV10": {"gas's_move_Å": 4.1, "film's_largest_move_Å": 1.3, "smallest_ring_found_that_the_gas_passes_through": "Nb₅O₅", "top_above_the_minima_on_its_two_sides,_at_the_relaxations'_settings_eV": [1.74, 1.03]}}, "cell 2": {"search": "The potential tried 74 windows and relaxed 53 hops among 38 sites, in 31,047 force calls. The path repeats after 11.4 Å. DFT was run at 2 of its 7 tops, and at 9 of rival paths.", "highest_top": {"energy_above_the_free_gas_eV": {"r²SCAN+rVV10": 2.38, "rev-vdW-DF2": 2.53, "PBE0-D3(BJ)": 2.32, "r²SCAN": 2.67}, "r²SCAN+rVV10": {"it_is": "a converged saddle", "zero-point_energy_above_the_free_gas's_eV": 0.03, "gas's_wavenumbers_per_cm": [150, 290], "nearest_contacts_Å": "Ar···O 2.46, Ar···O 2.53, Ar···O 2.67, Ar···Nb 2.69, Ar···O 2.89, Ar···O 2.92", "gas's_Bader_charge": 0.02, "from_its_centre_to_the_untouched_film's_nearest_atom_Å": 1.84, "film's_largest_move_Å": "O 0.75", "film's_strain_energy_eV": 1.53, "film's_bonds_changed": {"broken": {"Nb–O": 1}, "made": {"Nb–O": 1}}, "film's_atoms_within_4_Å_of_that_centre": "O 1.22 0.98 1.90; O 0.11 -1.27 -2.19; O -2.46 -0.96 0.42; Nb -1.75 -1.33 -1.55; O -1.95 0.58 -2.06; O 0.71 -1.64 2.30; O 1.46 2.36 -0.91; O -2.39 1.67 0.75; Nb 1.71 2.61 1.09; O -1.31 -3.03 -0.65; O -0.12 3.35 0.92; Nb 0.67 -0.04 3.42; O 0.36 1.08 -3.41; O 2.36 -2.79 0.77; O 2.57 0.68 -2.66; Nb -3.50 0.11 1.44; Nb 1.42 -0.90 -3.47"}}, "barrier_to_diffusion_eV": {"r²SCAN+rVV10": 2.17, "rev-vdW-DF2": 2.19, "PBE0-D3(BJ)": 1.97, "r²SCAN": 2.15}, "the_step_across_that_top_in_r²SCAN+rVV10": {"gas's_move_Å": 3.4, "film's_largest_move_Å": 0.6, "smallest_ring_found_that_the_gas_passes_through": "Nb₇O₇", "top_above_the_minima_on_its_two_sides,_at_the_relaxations'_settings_eV": [0.1, 2.18]}}, "cell 3": {"search": "The potential tried 71 windows and relaxed 6 hops among 18 sites, in 9,140 force calls. The path repeats after 11.3 Å. DFT was run at 1 of its 4 tops, and at 1 of rival paths.", "highest_top": {"energy_above_the_free_gas_eV": {"r²SCAN+rVV10": 1.81, "rev-vdW-DF2": 1.92, "PBE0-D3(BJ)": 1.9, "r²SCAN": 2.09}, "r²SCAN+rVV10": {"it_is": "the highest of a few structures that were relaxed across the path, as no saddle converged near the proposed one", "zero-point_energy_above_the_free_gas's_eV": 0.03, "gas's_wavenumbers_per_cm": [190, 250], "nearest_contacts_Å": "Ar···O 2.63, Ar···O 2.64, Ar···O 2.67, Ar···O 2.69, Ar···O 2.78, Ar···O 2.82", "gas's_Bader_charge": -0.01, "from_its_centre_to_the_untouched_film's_nearest_atom_Å": 1.82, "film's_largest_move_Å": "O 0.81", "film's_strain_energy_eV": 0.91, "film's_bonds_changed": {"made": {"Nb–O": 1}}, "film's_atoms_within_4_Å_of_that_centre": "O 1.32 1.69 -1.53; O -1.25 -2.31 -0.32; O -0.67 -1.07 2.35; O -0.97 2.37 0.84; O 2.05 -1.78 0.57; O -0.53 -0.89 -2.62; O 1.73 0.90 2.19; Nb 0.33 0.76 -2.82; O -1.07 2.18 -2.06; Nb 0.24 3.17 -0.77; Nb 0.50 0.11 3.29; Nb -1.29 -2.71 1.54; Nb -1.81 -2.30 -2.13; O 1.50 3.43 0.75"}}, "barrier_to_diffusion_eV": {"r²SCAN+rVV10": 1.73, "rev-vdW-DF2": 1.74, "PBE0-D3(BJ)": 1.71, "r²SCAN": 1.72}, "the_step_across_that_top_in_r²SCAN+rVV10": {"gas's_move_Å": 5.3, "film's_largest_move_Å": 0.5, "smallest_ring_found_that_the_gas_passes_through": "Nb₆O₆", "top_above_the_minima_on_its_two_sides,_at_the_relaxations'_settings_eV": [1.72, 1.47]}}, "cell 4": {"search": "The potential tried 72 windows and relaxed 22 hops among 27 sites, in 16,549 force calls. The path repeats after 11.9 Å. DFT was run at 1 of its 4 tops, and at 1 of rival paths.", "highest_top": {"energy_above_the_free_gas_eV": {"r²SCAN+rVV10": 2.29, "rev-vdW-DF2": 2.3, "PBE0-D3(BJ)": 2.45, "r²SCAN": 2.58}, "r²SCAN+rVV10": {"it_is": "a converged saddle", "zero-point_energy_above_the_free_gas's_eV": 0.03, "gas's_wavenumbers_per_cm": [190, 290], "nearest_contacts_Å": "Ar···O 2.46, Ar···O 2.50, Ar···O 2.57, Ar···O 2.73, Ar···O 2.85, Ar···O 3.21", "gas's_Bader_charge": -0.01, "from_its_centre_to_the_untouched_film's_nearest_atom_Å": 1.86, "film's_largest_move_Å": "O 0.84", "film's_strain_energy_eV": 1.32, "film's_bonds_changed": {"broken": {"Nb–O": 1}}, "film's_atoms_within_4_Å_of_that_centre": "O 0.44 2.08 -1.24; O -2.17 -1.21 0.26; O 0.32 -2.51 0.48; O 1.90 -0.56 1.89; O 1.02 2.25 1.43; O 2.02 -0.17 -2.49; Nb 2.00 -2.29 1.28; O 2.72 -1.87 -0.40; Nb -2.60 -1.28 -1.64; O -2.39 0.83 -2.21; Nb 1.48 1.61 -2.60; O -2.62 0.73 2.14; Nb 0.01 3.48 0.17; O -1.55 2.96 0.98; Nb 2.18 1.29 2.48; O -1.23 -1.15 -3.17; O -0.46 -1.29 3.34; O -1.84 -3.12 -1.31; Nb -3.75 -0.39 1.03; Nb -1.00 -3.81 0.17"}}, "barrier_to_diffusion_eV": {"r²SCAN+rVV10": 2.47, "rev-vdW-DF2": 2.4, "PBE0-D3(BJ)": 2.56, "r²SCAN": 2.51}, "the_step_across_that_top_in_r²SCAN+rVV10": {"gas's_move_Å": 6.3, "film's_largest_move_Å": 1.9, "smallest_ring_found_that_the_gas_passes_through": "Nb₆O₆", "larger_ring_found_around_the_gas_at_the_top": "Nb₇O₇", "top_above_the_minima_on_its_two_sides,_at_the_relaxations'_settings_eV": [2.46, 0.85]}}, "cell 5": {"search": "The potential tried 71 windows and relaxed 9 hops among 19 sites, in 8,608 force calls. The path repeats after 11.8 Å. DFT was run at 1 of its 4 tops, and at 0 of rival paths.", "highest_top": {"energy_above_the_free_gas_eV": {"r²SCAN+rVV10": 0.87, "rev-vdW-DF2": 0.99, "PBE0-D3(BJ)": 0.99, "r²SCAN": 1.13}, "r²SCAN+rVV10": {"it_is": "a converged saddle", "zero-point_energy_above_the_free_gas's_eV": 0.03, "gas's_wavenumbers_per_cm": [200, 220], "nearest_contacts_Å": "Ar···O 2.71, Ar···O 2.73, Ar···O 2.74, Ar···O 2.81, Ar···O 2.83, Ar···O 2.85", "gas's_Bader_charge": -0.01, "from_its_centre_to_the_untouched_film's_nearest_atom_Å": 2.04, "film's_largest_move_Å": "O 0.81", "film's_strain_energy_eV": 0.36, "film's_bonds_changed": {"made": {"Nb–O": 1}}, "film's_atoms_within_4_Å_of_that_centre": "O -1.63 1.19 -1.81; O 2.31 0.09 1.44; O -2.17 1.39 0.94; O 1.77 -2.11 -0.56; O -0.36 -1.23 -2.53; O 0.03 1.19 2.59; Nb 2.24 -1.80 1.22; Nb 1.45 -1.49 -2.44; O -1.85 -1.15 2.41; Nb -1.89 0.54 2.66; O 2.76 -0.08 -1.89; Nb -2.34 -0.52 -2.49; Nb -2.96 1.86 -0.66; Nb 1.73 0.83 3.16; O 1.08 -2.63 2.37; O -2.42 -2.38 -1.74"}}, "barrier_to_diffusion_eV": {"r²SCAN+rVV10": 1.16, "rev-vdW-DF2": 1.22, "PBE0-D3(BJ)": 1.17, "r²SCAN": 1.17}, "the_step_across_that_top_in_r²SCAN+rVV10": {"gas's_move_Å": 6.9, "film's_largest_move_Å": 0.6, "smallest_ring_found_that_the_gas_passes_through": "Nb₆O₆", "top_above_the_minima_on_its_two_sides,_at_the_relaxations'_settings_eV": [0.91, 1.01]}}}, "run_times": ["r²SCAN+rVV10 relaxation and vibrations of the free gas, in VASP (1 atoms): 98 s on 16 vCPUs (Intel Xeon).", "single points in r²SCAN+rVV10, then rev-vdW-DF2, then r²SCAN, then PBE0-D3(BJ), in VASP, 16 runs (1 to 106 atoms): 177 to 6,304 s each on 16 vCPUs (AMD EPYC, Intel Xeon).", "r²SCAN+rVV10 relaxation of the film alone, in VASP, 11 runs (105 atoms): 383 to 2,036 s each on 16 vCPUs (AMD EPYC, Intel Xeon).", "the search for sites and paths with the learned potential PET-MAD-S 1.6, 5 runs (106 atoms): 879 to 5,882 s each on 16 vCPUs (AMD EPYC, Intel Xeon).", "r²SCAN+rVV10 relaxation of the gas at a site, in VASP, 14 runs (106 atoms): 345 to 1,957 s each on 16 vCPUs (AMD EPYC, Intel Xeon).", "r²SCAN+rVV10 search for the saddle at a top, in VASP, 25 runs (106 atoms): 578 to 5,337 s each on 16 vCPUs (AMD EPYC, Intel Xeon).", "r²SCAN+rVV10 relaxations from both sides of the highest top, in VASP, 5 runs (106 atoms): 1,946 to 7,951 s each on 16 vCPUs (AMD EPYC).", "single points in r²SCAN+rVV10, in VASP, 10 runs (105 atoms): 430 to 919 s each on 16 vCPUs (AMD EPYC, Intel Xeon).", "r²SCAN+rVV10 vibrations of the gas in the held film, in VASP, 10 runs (106 atoms): 703 to 1,570 s each on 16 vCPUs (AMD EPYC)."]}